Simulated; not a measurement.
{"formula": "LiPbNp2O8", "space_group": "C2/m", "property": "magnetic ground state among collinear orders", "method": {"name": "r²SCAN", "program": "dft", "known_error": "On compounds of Ce, Yb and the actinides in our tests, it told rightly whether a magnet has a net moment or is an antiferromagnet in 29 of 41, and gave moments to 30 of 43 that have no magnetic order."}, "notes": ["The moments are spins alone, and a site's is that within a sphere whose radius is about 0.4 of its atom's shortest bond.", "A label such as O1 counts that element's sites, in the structure's order.", "The values with spin–orbit coupling rest on a further run, with no atom moved and the spins started along c. All the others leave it out.", "The polarisation is averaged over about 0.1 eV.", "A partly filled 5f shell has several states in r²SCAN, and a calculation can end in one that is up to 0.1 eV per atom above the lowest, with another gap and another ranking of the magnetic orders.", "The moments on neptunium are the spins alone, without the orbital moment, which opposes the spin and is usually as large or larger. The real moments on neptunium, and their order, may be quite different, or they may vanish.", "r²SCAN can give a metal moments that are too large, or that the real one lacks, and can choose the wrong order."], "caution": "Some of these results are doubtful; see the notes after them.", "structure": {"cell": {"a": 7.4, "b": 6.9, "c": 7.006, "beta": 92.35}, "sites": [["Li", "2a", 0, 0, 0], ["Pb", "2c", 0, 0, 0.5], ["Np", "4i", 0.4973, 0, 0.2419], ["O", "4i", 0.3262, 0, 0.0143], ["O", "4i", 0.3317, 0, 0.5196], ["O", "8j", 0.0003, 0.2282, 0.2302]], "relaxed_in": "r²SCAN", "starting_structure": "a calculated one from the Alexandria database"}, "values": {"magnetic_order": "ferromagnetic", "kind_of_order_is_decided_in_this_method": false, "net_moment_μB_per_formula_unit": 1.0, "magnetisation_T": 0.065, "site_moments_μB": {"Np": 0.47, "O1": -0.04, "O2": -0.03}, "spin_polarisation_at_fermi_level_percent": 100, "whole_band_gap_of_the_insulating_spin_eV": 1.3, "with_spin_orbit": {"sizes_of_spin_moments_μB": {"Np": 0.39}, "net_spin_moment_μB_per_formula_unit": 0.87}, "without_it_on_the_same_k_points": {"sizes_of_spin_moments_μB": {"Np": 0.47}, "net_spin_moment_μB_per_formula_unit": 1.0}, "list_of_orders": [{"order": "spins opposed in none of the Np–Np pairs at 3.39 Å, none at 3.62 Å, half at 5.06 Å and half at 6.15 Å", "energy_meV_per_magnetic_atom": -0.3}, {"order": "spins opposed in none of the Np–Np pairs at 3.39 Å, all at 3.62 Å, half at 5.06 Å and half at 6.15 Å", "energy_meV_per_magnetic_atom": -0.3}, {"order": "spins opposed in none of the Np–Np pairs at 3.39 Å, half at 3.62 Å, half at 5.06 Å and all at 6.15 Å", "energy_meV_per_magnetic_atom": -0.3}, {"order": "spins opposed in none of the Np–Np pairs at 3.39 Å, half at 3.62 Å, half at 5.06 Å and none at 6.15 Å", "energy_meV_per_magnetic_atom": -0.2}, {"order": "parallel spins", "energy_meV_per_magnetic_atom": 0}, {"order": "spins opposed in all of the Np–Np pairs at 3.39 Å, all at 3.62 Å, half at 5.06 Å and half at 6.15 Å", "energy_meV_per_magnetic_atom": 14.5}]}, "ground_state": {"method": "r²SCAN", "program": "dft", "energy_above_hull_meV_per_atom": 116}, "notes_on_the_results": {"notes": ["By their coarse meshes of k-points, the list's energies can be several meV off.", "The magnetic order is undecided, since the lowest states are too close to rank with confidence. One of them has opposed spins and no net moment, and the values are for another.", "No state is clearly lower than this one, of those found from 15 collinear starts. The list's distances and energies, per Np, are from rougher runs with fewer k-points, on the structure relaxed from parallel spins. With the full k-points, and relaxed only where that promised a gain, the best other state (spins opposed in none of the pairs at 3.39 Å, all at 3.62 Å, half at 5.06 Å and half at 6.15 Å) lies 0.2 meV per Np lower. That is so slight that parallel spins are shown by convention. The list leaves out further states, from −0.2 up.", "The ground state's Fermi level lies less than 0.1 eV below a gap of about 0.9 eV, with 1 hole between them for every 12 atoms. It is a half-metal, with its gap in the minority spin. r²SCAN puts the filled 5f levels of neptunium too high and the empty ones too low, which can close a gap, and then makes its magnetic order and spin polarisation unreliable. Such salts are usually insulators, so the real crystal may well have a gap."]}}